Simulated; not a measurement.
{"formula": "Ca(SH)2", "space_group": "P-3m1", "property": "orbital make-up of the electronic states", "method": {"name": "r²SCAN+rVV10, with Löwdin's projections of the states", "program": "our DFT code", "known_error": "In our tests on 61 crystals, our DFT code and VASP agreed within 0.05 eV on a centre and 1 point on a share nine times in ten, but another choice of orbitals often changes a share by 10 to 60% of itself, and typically moves a centre by 0.1 eV, or by 0.3 for an early metal's d and 0.7 for a metal's p."}, "notes": ["Our DFT code projects the states on free atoms' orbitals, made orthogonal by Löwdin's method, and our own script averages over energy, so counts and shares are approximate.", "A shell's centre is the mean energy of the middle 80% of its filled states, over all its element's atoms, and its marks are the means around their 10% and 90% points. Its count includes its share of the bonds, so a formally empty shell has one too.", "Energies are from the valence-band top, and states are counted down to −12 eV, or −17 for S 3p. A shell may have gaps between its marks, so its centre is a mean and needn't be a level. Weight in a distant band can pull a mark far out, and the centre too.", "The shares of the highest filled and the lowest empty state are means over any states that are degenerate with them. Those within 0.3 eV can differ, since a flatter band nearby can outweigh that state.", "The rest of the states lies in shells that aren't named, such as most elements' outer s, or in no orbital, as between the atoms. Most metals' empty p shells aren't projected on, so their neighbours' counts and shares take in part of that weight.", "The empty d shell of Ca is projected on for the shares, and not for the counts.", "The d shell of Ca is wide enough to take in part of the neighbours' states, so its weight in the filled states can be too high.", "The remaining notes are on the crystal's structure and ground state.", "The gap in r²SCAN+rVV10 is typically 20 to 30% too narrow, by our tests."], "values": {"filled_shells": {"H 1s": {"electrons_per_atom": 0.5, "centre_eV": -4.47, "lower_mark_eV": -6.2, "upper_mark_eV": -3.6}, "S 3p": {"electrons_per_atom": 5.0, "centre_eV": -1.76, "lower_mark_eV": -4.6, "upper_mark_eV": -0.5}}, "shares_within_0.3_eV_of_the_valence_band_top_percent": {"S 3p": 96, "Ca 3d": 3, "the rest": 1}, "shares_within_0.3_eV_of_the_conduction_band_bottom_percent": {"Ca 3d": 65, "H 1s": 10, "S 3p": 6, "the rest": 18}, "shares_of_the_highest_filled_state_percent": {"S 3p": 99, "the rest": 1}, "shares_of_the_lowest_empty_state_percent": {"Ca 3d": 66, "H 1s": 10, "S 3p": 5, "the rest": 19}}, "structure": {"cell": {"a": 4.339, "c": 5.82}, "sites": [["Ca", "1a", 0, 0, 0], ["H", "2d", "1/3", "2/3", 0.4609], ["S", "2d", "1/3", "2/3", 0.2301]], "relaxed_in": "r²SCAN+rVV10", "starting_structure": "a calculated one, made by putting other elements into a structure from the Materials Project or the Crystallography Open Database and relaxing it with the learned potential PET-OMat"}, "ground_state": {"method": "r²SCAN+rVV10", "program": "our DFT code", "energy_above_hull_meV_per_atom": 51, "magnetic_order": "none"}, "run_times": {"this_property": ["Our DFT code, r²SCAN+rVV10 single point with density of states, 2 runs (5 atoms, 245 k-points, 2,250-point k-mesh for the density of states): 7 to 12 s each on 16 vCPUs (Intel Xeon).", "Of these, the runs added for the analysis of the shells (methods run: r²SCAN+rVV10) used 1.9 vCPU-minutes.", "Of these, the runs added for the analysis of the band edges (methods run: r²SCAN+rVV10) used 3.2 vCPU-minutes.", "A calculation may also rest on runs that weren't added for it."]}}